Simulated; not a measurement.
{"formula": "Zr2Cr3Ru", "space_group": "Cmcm", "property": "relaxed structure and formation energy", "method": {"name": "r²SCAN", "program": "dft", "known_error": "On magnetic metals in our tests, it missed measured formation enthalpies by 0.08 eV per atom and volumes by 2% on average. Its competing phases and elements may have used any of our builds. Put on one zero, their energies agreed within 0.13 meV per atom in nine of ten, but about one magnetic run in fifty ended in another state."}, "notes": ["A learned potential took the relaxation's first steps, and DFT finished it. No distortion of lower symmetry was looked for, except any that an order of spins or orbitals brings, so the crystal may be unstable against one.", "The hull is built from a list of measured and predicted phases of these elements, in the same method. Most of those were relaxed by a learned potential and then loosely by DFT, which in a few left the potential's cell as it was.", "In our tests the cohesive energies of 22 transition metals missed by 0.4 eV per atom on average, and a compound carries its elements' errors in proportion.", "The states at the Fermi level are averaged over about 0.1 eV.", "A label such as Cr1 counts that element's sites, in the structure's order.", "r²SCAN puts the magnetic metals Cr, Fe and Co too low in energy beside many of their compounds, so one that has been made can seem unstable, most of all where that element is among its competing phases. In our tests, the formation energies of CoSb, Co₂P, Zr₂Co, HfCo₂, FeGe, FeSi and Cr₃Si lay about 0.1 to 0.2 eV per atom above measured ones, but those of Pt's alloys with Cr or Fe (CrPt₃, FePt, FePt₃ and Fe₃Pt) lay about as far below.", "r²SCAN can give a metal moments that are too large, or that the real one lacks, and can choose the wrong order."], "caution": "Some of these results are doubtful; see the notes after them.", "values": {"formation_energy_eV_per_atom": -0.095, "energy_above_hull_meV_per_atom": 145, "cohesive_energy_eV_per_atom": 4.78, "band_gap_eV": 0.0, "states_at_fermi_level_per_eV_per_atom": 0.63, "unenhanced_sommerfeld_coefficient_mJ_per_K2_per_mol_of_atoms": 1.5, "density_g_per_cm3": 7.46, "volume_Å3_per_atom": 16.31, "magnetic_order": "ferrimagnetic", "kind_of_order_is_decided_in_this_method": true, "net_moment_μB_per_formula_unit": 2.31, "dimensions_of_bonding": 3, "is_polar": false, "nearest_neighbours_Å": {"Cr–Cr": 2.43, "Cr–Ru": 2.61, "Zr–Ru": 2.84}, "neighbours": {"Zr": "3 Ru (1 at 2.84 and 2 at 3.08 Å), 9 Cr at 2.96 to 3.13 Å and 4 Zr (1 at 3.04, 2 at 3.21 and 1 at 3.24 Å)", "Cr1": "4 Cr (2 at 2.43 and 2 at 2.55 Å), 2 Ru at 2.61 Å and 6 Zr (2 at 3.04 and 4 at 3.13 Å) [icosahedron]", "Cr2": "4 Cr at 2.43 to 2.71 Å, 2 Ru at 2.66 Å and 6 Zr (2 at 2.96, 2 at 2.98 and 2 at 3.12 Å) [icosahedron]", "Ru": "6 Cr (2 at 2.61 and 4 at 2.66 Å) and 6 Zr (2 at 2.84 and 4 at 3.08 Å) [icosahedron]"}, "lowest_mixture_of_other_formulas": [{"formula": "Cr", "share_of_atoms": 0.5}, {"formula": "ZrRu", "space_group": "Pm-3m", "share_of_atoms": 0.333, "formation_energy_eV_per_atom": -0.72, "structure_is_from": "the Materials Project"}, {"formula": "Zr", "share_of_atoms": 0.167}], "energy_above_that_mixture_meV_per_atom": 145}, "structure": {"cell": {"a": 5.356, "b": 8.4, "c": 8.698}, "sites": [["Zr", "8f", 0, 0.3314, 0.0639], ["Cr", "4c", 0, 0.8274, 0.25], ["Cr", "8g", 0.2473, 0.5847, 0.25], ["Ru", "4a", 0, 0, 0]], "relaxed_in": "r²SCAN", "before_relaxation": {"source": "a guess, made by putting other elements into another crystal's structure, and relaxing or resizing it with learned potentials", "space_group": "P6_3/mmc", "cell": {"a": 5.123, "c": 8.767}, "sites": [["Zr", "4f", "1/3", "2/3", 0.062], ["Cr", "6h", 0.8306, 0.6612, 0.25], ["Ru", "2a", 0, 0, 0]]}}, "notes_on_the_results": {"notes": ["The crystal's relaxation began in space group P6_3/mmc with 12 atoms in the primitive cell, and didn't keep that symmetry.", "The formation energy is relative to ω-Zr (lower in r²SCAN than its usual form), antiferromagnetic bcc Cr and hcp Ru.", "No other structure of this formula was found to lie lower.", "A non-collinear magnetic order, of which none was calculated, is likely to be lower."]}, "run_times": {"relaxation_and_ground_state": ["The learned potential PET-OMat, first guess at the structure, which DFT may not use (12 atoms): 7 s on 4 vCPUs (Intel Xeon).", "r²SCAN single point, 11 runs (12 atoms): from 9 s (320 k-points, light settings) to 38 s (320 k-points, spin-polarised, light settings) on 4 vCPUs (AMD EPYC), summing to 3.9 min.", "r²SCAN single point, 23 runs (spin-polarised): from 8 s (12 atoms, 320 k-points, light settings) to 66 s (24 atoms, 224 k-points) on 16 vCPUs, summing to 11 min.", "r²SCAN relaxation, 11 runs: from 10 s (12 atoms, 320 k-points, 5 steps) to 1.9 min (24 atoms, 108 k-points, spin-polarised, 8 steps) on 16 vCPUs (AMD EPYC), summing to 6.2 min.", "r²SCAN single point, 2 runs (12 atoms, spin-polarised): 32 s (320 k-points, light settings) and 82 s (75 k-points) on 4 vCPUs (AMD EPYC).", "r²SCAN single point with band energies (12 atoms, 500 k-points, bands at 208 k-points, spin-polarised): 36 s on 16 vCPUs (AMD EPYC).", "Together these used 5.2 vCPU-hours."]}}